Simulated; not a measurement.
{"title": "On fluorinated monoclinic ZrO₂(-111), with 18.0 F per nm², one Zr atom takes 3 SCH₃ in exchange for the surface's halide", "sort": "ligand exchange", "process": "A model of a step in thermal atomic layer etching. Materials and reagents are varied systematically, so this pair needn't be a known or workable etch.", "surface": "fluorinated monoclinic ZrO₂(-111), with 18.0 F per nm². The reacting atom is one of the top Zr atoms, chosen for its bonds to F. As prepared it has 5 F and 3 O as neighbours, of which 1 F is terminal. But the starting surface here is a rebuilt form that a search found, 0.85 eV below the prepared one in r²SCAN+rVV10, in which the Zr atom has already come out onto the surface, 6.4 Å from its site, and has 6 F as neighbours. An O and an F have also traded sites 8 Å from that atom, which gives 0.2 eV of that gain.", "notation": "Each energy is that of its equation's right side less the left, so it's negative where energy is released. What isn't in square brackets is a gas.", "series": [{"series": "On fluorides and fluorinated surfaces, a metal atom takes 3 SCH₃ in exchange for the surface's halide", "what_changes": "the surface", "here": "fluorinated monoclinic ZrO₂(-111), with 18.0 F per nm²"}, {"series": "On fluorinated monoclinic ZrO₂(-111), with 18.0 F per nm², one Zr atom takes 3 of an anionic ligand in exchange for the surface's halide", "what_changes": "the ligand", "here": "SCH₃"}, {"series": "On fluorinated monoclinic ZrO₂(-111), with 18.0 F per nm², one Zr atom takes one SCH₃ after another", "what_changes": "their number", "here": 3}], "method": {"slab": "The slab was cut from the bulk crystal, with 3 trilayers, of which the lowest is held. Some of the top layer's O were each exchanged for two F, at places that were sought with the learned potential PET-MAD and ranked in r²SCAN+rVV10. That layer is an oxyfluoride, with about a quarter of the F below the surface. Its back has the same ending, which is held too. For this record DFT relaxed all but the 48 held atoms of the slab's 132 (Zr₃₆O₄₈F₄₈), in a periodic cell of 11.97 by 12.18 Å at 114° (1.33 nm²) that is 30 Å high.", "dft": "Plane-wave PAW DFT in our DFT code, with a cutoff of 570 eV (around which the plane waves fade out), the Γ point alone, Gaussian smearing of 0.02 eV and a dipole correction. Each gas is one molecule in a box, at the same cutoff. Structures were converged on r²SCAN+rVV10's own forces, to 0.03 eV/Å unless a doubt says otherwise, by our optimiser, in which a learned potential only chooses the next point. Each energy is then a single point with a search for lower electronic states, magnetic ones included. The values in HSE06-D3(BJ), rev-vdW-DF2, RPBE and ωB97M-V are such single points on r²SCAN+rVV10's structures, and not those methods' own minima or saddles. RPBE has no dispersion term, so can put a state that dispersion binds, as it does a large adsorbed molecule, far too high.", "search": "Each changed surface was searched with the potential PET-MAD-S 1.6, learned from r²SCAN without spin, with D3(BJ) added, in 432 to 768 relaxations from random starts, short hot dynamics, ligands placed anew and hops of anions. Only forms in which every ligand is whole and bonded to the reacting atom, and no other metal atom has moved by over 1.6 Å, were counted. Those counts include a deeper search, from new starts and with more moves of anions, for the starting surface, the surface with 2 SCH₃ on its Zr atom and 2 F fewer, the surface with 3 SCH₃ on its Zr atom and 3 F fewer and the surface without its Zr atom and 4 F. The prepared surface stays the start unless DFT puts another form over 0.1 eV lower. A further search began from a form of the state before that DFT had relaxed. The vacancy was also searched without the limit on moves, which found nothing over 0.1 eV below the given form. More starts were then made from these states' forms and their relatives' (with other ligands, or more or fewer, on this slab or a like one), and most were first relaxed and ranked with a second learned potential. Such a start led DFT to the given form of [the starting surface] and [the surface without its Zr atom and 4 F]. This record's counts and times leave out that ranking, and the starts that weren't kept. Molecules' shapes and spins were searched with the learned potential OrbMol-v2. DFT relaxed the lowest one or few of each, and its own lowest is given. A lower form may exist."}, "known_errors": ["This sort missed our check against the temperatures at which chlorosilanes and TiCl₄ begin to etch fluoride powders, which tests only an order. Over 17 cases, the energy of an atom's whole removal from one flat face in r²SCAN+rVV10 put 28 of 38 like pairs (74%) in the measured order, where the mark was 75% and chance gives 50%. Those cases rest on seven slabs, and no other ligand or sort of surface was tested.", "A search with twice the effort and another seed led DFT to a form of one of the changed surfaces over 0.1 eV lower in 11 of 46 repeated cases (by up to 1.33 eV). Those repeats were made without any deeper search. On halides, slabs with 1.5 to 2.1 times the atoms changed 12 cases' energies by 0.076 eV on average (2.1% of their mean size), and by at most 0.22. VASP, on the same structures and where it found the same total moments, changed 26 cases' energies by 0.035 eV on average (1.3% of their mean size), and by at most 0.18. A finer k-mesh changed 24 cases' energies by 0.007 eV on average (0.2% of their mean size), and by at most 0.08.", "With two or more ligands on the atom, one search alone can miss a far lower form. ", "Molecules and crystals passed our check of the changes between like cases, against measured or tabulated enthalpies, which include the vibrations that these energies lack. r²SCAN+rVV10's mean errors, with their shares of the enthalpies' mean size, were 0.17 eV (5%) for 19 sublimations of halides, 0.10 eV (9%) for 13 gaseous dimers and adducts, 0.31 eV (33%) for 9 gas reactions that each exchange two to four F for Cl (half of it from InF₃ alone) and 0.33 eV (35%) for 4 reactions that form gaseous acetylacetonates. In the first two groups its values mostly lie above the enthalpies. On r²SCAN+rVV10's structures the four shares were 4, 8, 50 and 52% in HSE06-D3(BJ); 11, 10, 39 and 46% in rev-vdW-DF2; 43, 42, 41 and 53% in RPBE; 4, 5, 35 and 24% in ωB97M-V.", "Energies are electronic ones, extrapolated to no smearing, with no zero-point, thermal or entropy terms and no spin–orbit coupling. They hold for this slab and coverage, and the slab's size wasn't varied for this case.", "These are differences between minima. No barrier was calculated, nor any decomposition of the ligands, and each gas is the one written molecule, though some would condense or form larger ones."], "doubts": ["Some of these results are doubtful; see the notes after them."], "values": [{"quantity": "energy to take up the last ligand from its acid", "definition": "[the surface with 2 SCH₃ on its Zr atom and 2 F fewer] + CH₃SH → [the surface with 3 SCH₃ on its Zr atom and 3 F fewer] + HF", "eV": {"r²SCAN+rVV10": 0.8, "HSE06-D3(BJ)": 0.65, "rev-vdW-DF2": 0.78, "RPBE": 1.09, "ωB97M-V": 0.85}, "agreement": "The 4 methods with dispersion agree on the sign, and span 0.20 eV, or 25% of r²SCAN+rVV10's value. RPBE, without dispersion, has the same sign as r²SCAN+rVV10."}, {"quantity": "energy for the atom to leave with its ligands", "definition": "[the surface with 3 SCH₃ on its Zr atom and 3 F fewer] → [the surface without its Zr atom and 4 F] + ZrF(SCH₃)₃", "eV": {"r²SCAN+rVV10": 3.5, "HSE06-D3(BJ)": 3.73, "rev-vdW-DF2": 2.89, "RPBE": 0.1, "ωB97M-V": 3.7}, "agreement": "The 4 methods with dispersion agree on the sign, and span 0.84 eV, or 24% of r²SCAN+rVV10's value. RPBE, without dispersion, has the same sign as r²SCAN+rVV10."}, {"quantity": "energy for the atom to leave as its plain halide", "definition": "[the starting surface] → [the surface without its Zr atom and 4 F] + ZrF₄", "eV": {"r²SCAN+rVV10": 2.66, "HSE06-D3(BJ)": 2.46, "rev-vdW-DF2": 2.09, "RPBE": 0.89, "ωB97M-V": 2.71}, "agreement": "The 4 methods with dispersion agree on the sign, and span 0.62 eV, or 23% of r²SCAN+rVV10's value. RPBE, without dispersion, has the same sign as r²SCAN+rVV10."}, {"quantity": "energy of the whole removal from this site", "definition": "[the starting surface] + 3 CH₃SH → [the surface without its Zr atom and 4 F] + ZrF(SCH₃)₃ + 3 HF", "eV": {"r²SCAN+rVV10": 5.33, "HSE06-D3(BJ)": 4.94, "rev-vdW-DF2": 4.79, "RPBE": 3.86, "ωB97M-V": 5.56}, "agreement": "The 4 methods with dispersion agree on the sign, and span 0.77 eV, or 14% of r²SCAN+rVV10's value. RPBE, without dispersion, has the same sign as r²SCAN+rVV10."}], "notes": ["In the search for the surface with 2 SCH₃ on its Zr atom and 2 F fewer, the learned potential met a form 0.16 eV below its own lowest, in which a ligand broke up or bonded to another atom than a metal's, and which DFT didn't calculate. That form was passed over, so the state may be metastable.", "With 2 SCH₃, 1 of the surface's own O has changed site. That state's energy includes this, on which the methods can differ much.", "With 2 SCH₃, the Zr atom has moved 6.6 Å from its place in the rebuilt surface.", "In the search for the surface with 3 SCH₃ on its Zr atom and 3 F fewer, the learned potential met a form 0.23 eV below its own lowest, in which a ligand broke up or bonded to another atom than a metal's, and which DFT didn't calculate. That form was passed over, so the state may be metastable.", "With 3 SCH₃, 1 of the surface's own O has changed site. That state's energy includes this, on which the methods can differ much.", "With 3 SCH₃, the Zr atom has moved 6.5 Å from its place in the rebuilt surface."], "states": {"about": "All of these are r²SCAN+rVV10's, unless a key names another method. An atom's number is its place in the cell, and a bonded neighbour is any atom within about 1.3 times the sum of the covalent radii. A slab's gap and edges are those of the whole thin slab at its k-points, surface states and underside included, so they aren't the material's own. Where a molecule has no bound empty level, its LUMO is a state of its box. The dipole is the whole cell's, and is positive where its positive end is on top. Numbers differ from state to state. Positions are those of the reacting atom, its ligands and their bonded neighbours, or of the atoms around a vacancy, with the vacuum along +z.", "each": [{"state": "the starting surface", "formula": "Zr₃₆O₄₈F₄₈", "other_starts_relaxed_by_dft_lie_higher_by_eV": [0.19, 0.33, 0.33, 0.37, 0.37, 0.43, 0.43, 0.85], "bonded_neighbours_Å": {"Zr112": "F128 1.89, F131 1.89, F95 1.90, F124 2.22, F130 2.22, F127 2.24"}, "bonds_that_tie_it_to_the_surface_Å": {"Zr112": [2.22, 2.22, 2.24]}, "bader_charges_e": {"Zr112": 2.82}, "gap_eV": {"r²SCAN+rVV10": 4.6, "HSE06-D3(BJ)": 5.74}, "band_edges_from_the_vacuum_eV": {"r²SCAN+rVV10": {"highest_filled": -9.79, "lowest_empty": -5.18}, "HSE06-D3(BJ)": {"highest_filled": -10.65, "lowest_empty": -4.91}}, "dipole_e_Å": -0.2, "positions_Å": "F95 0.27 -3.77 18.82; Zr112 -0.48 -2.16 18.16; F124 -1.20 -0.70 16.65; F127 0.88 -2.41 16.40; F128 -1.99 -1.82 19.26; F130 -1.85 -3.40 16.92; F131 0.73 -0.84 18.77"}, {"state": "the surface with 2 SCH₃ on its Zr atom and 2 F fewer", "formula": "Zr₃₆C₂H₆S₂O₄₈F₄₆", "other_starts_relaxed_by_dft_lie_higher_by_eV": [0.2, 0.23, 0.66, 0.75, 1.48, 1.48, 1.48, 1.74], "bonded_neighbours_Å": {"Zr112": "F130 1.89, F101 1.89, F102 2.17, F95 2.22, S136 2.59, S131 2.64"}, "bonds_that_tie_it_to_the_surface_Å": {"Zr112": [2.17, 2.22]}, "ligands'_bonds_to_metal_atoms_Å": ["SCH₃: S131–Zr98 3.04, S131–Zr107 2.72, S131–Zr112 2.64", "SCH₃: S136–Zr112 2.59, S136–Zr114 2.68"], "rise_from_its_starting_place_Å": -0.17, "bader_charges_e": {"Zr112": 2.64, "S131": -0.6, "S136": -0.58, "sum over the ligands": -0.89}, "gap_eV": {"r²SCAN+rVV10": 3.28, "HSE06-D3(BJ)": 4.12}, "dipole_e_Å": 0.29}, {"state": "the surface with 3 SCH₃ on its Zr atom and 3 F fewer", "formula": "Zr₃₆C₃H₉S₃O₄₈F₄₅", "other_starts_relaxed_by_dft_lie_higher_by_eV": [0.05, 0.19, 0.19, 0.21, 1.36, 1.41, 1.64, 1.65], "bonded_neighbours_Å": {"Zr111": "F100 1.89, F129 2.22, F101 2.25, S135 2.41, S130 2.59, S140 2.65"}, "bonds_that_tie_it_to_the_surface_Å": {"Zr111": [2.22, 2.25]}, "ligands'_bonds_to_metal_atoms_Å": ["SCH₃: S130–Zr111 2.59, S130–Zr113 2.66", "SCH₃: S135–Zr111 2.41", "SCH₃: S140–Zr97 3.10, S140–Zr106 2.71, S140–Zr111 2.65"], "rise_from_its_starting_place_Å": -0.16, "bader_charges_e": {"Zr111": 2.45, "S130": -0.57, "S135": -0.53, "S140": -0.6, "sum over the ligands": -1.33}, "gap_eV": {"r²SCAN+rVV10": 2.29, "HSE06-D3(BJ)": 3.04}, "band_edges_from_the_vacuum_eV": {"r²SCAN+rVV10": {"highest_filled": -6.71, "lowest_empty": -4.42}, "HSE06-D3(BJ)": {"highest_filled": -7.21, "lowest_empty": -4.16}}, "dipole_e_Å": 0.33, "positions_Å": "Zr97 -4.23 5.50 14.28; F100 -6.20 3.06 19.36; F101 -6.82 3.18 16.65; Zr106 -4.42 2.04 14.61; Zr111 -5.52 1.93 18.00; Zr113 -7.67 -0.15 15.06; F129 -4.46 0.86 16.37; S130 -7.36 0.13 17.68; C131 -8.76 1.02 18.43; H132 -8.95 1.96 17.92; H133 -8.52 1.21 19.47; H134 -9.64 0.38 18.35; S135 -4.13 0.73 19.57; C136 -3.70 -0.86 18.80; H137 -2.73 -0.79 18.32; H138 -4.45 -1.17 18.07; H139 -3.66 -1.60 19.60; S140 -3.93 3.63 16.74; C141 -2.23 3.25 17.29; H142 -1.53 3.61 16.55; H143 -2.08 3.76 18.24; H144 -2.11 2.17 17.42"}, {"state": "CH₃SH", "formula": "CH₄S", "bonded_neighbours_Å": {"H1": "S2 1.34"}, "bader_charges_e": {"H1": -0.06, "S2": 0.02}}, {"state": "HF", "formula": "HF", "bonded_neighbours_Å": {"H1": "F2 0.92"}, "bader_charges_e": {"H1": 0.72, "F2": -0.72}}, {"state": "the surface without its Zr atom and 4 F", "formula": "Zr₃₅O₄₈F₄₄", "other_starts_relaxed_by_dft_lie_higher_by_eV": [0.06, 0.09, 0.1, 0.12, 0.15, 1.17, 1.21, 1.3, 1.33, 1.37], "bonded_neighbours_Å": {"F123": "Zr105 1.89", "F126": "Zr111 1.89", "F121": "Zr102 1.89", "Zr105": "F123 1.89, F99 2.23, O92 2.12, O109 2.15, O89 2.19, O86 2.23, O79 2.25", "F124": "Zr106 1.90", "Zr112": "F127 1.88, F117 2.12, F100 2.24, F114 2.41, O85 2.06, O109 2.15, O89 2.16", "Zr106": "F124 1.90, F119 2.19, O88 2.11, O108 2.13, O85 2.16, O91 2.25, O80 2.30"}, "gap_eV": {"r²SCAN+rVV10": 4.55, "HSE06-D3(BJ)": 5.69}, "dipole_e_Å": 0.01, "positions_Å": "Zr105 8.45 9.46 14.56; Zr106 14.61 13.20 14.60; Zr112 11.37 10.92 15.24; F121 5.50 10.90 16.69; F123 8.24 9.57 16.44; F124 14.81 12.93 16.47; F126 4.81 7.33 17.01"}, {"state": "ZrF(SCH₃)₃", "formula": "ZrC₃H₉S₃F", "other_starts_relaxed_by_dft_lie_higher_by_eV": [0.02], "bonded_neighbours_Å": {"Zr1": "F2 1.92, S3 2.41, S13 2.41, S8 2.42"}, "bader_charges_e": {"Zr1": 2.23, "F2": -0.71, "S3": -0.53, "S8": -0.53, "S13": -0.53}, "homo_lumo_gap_eV": {"r²SCAN+rVV10": 3.91, "HSE06-D3(BJ)": 4.69}, "positions_Å": "Zr1 9.14 8.34 9.27; F2 8.78 6.47 9.03; S3 7.21 9.66 8.65; C4 7.09 8.70 7.09; H5 7.11 9.39 6.26; H6 7.92 7.99 6.95; H7 6.16 8.13 7.10; S8 9.66 8.82 11.58; C9 8.20 7.84 12.11; H10 7.57 8.47 12.73; H11 8.54 6.97 12.67; H12 7.59 7.49 11.27; S13 11.01 9.03 7.91; C14 11.96 7.59 8.52; H15 12.16 6.92 7.68; H16 12.89 7.94 8.95; H17 11.43 7.01 9.29"}, {"state": "ZrF₄", "formula": "ZrF₄", "bonded_neighbours_Å": {"Zr1": "F5 1.90, F3 1.90, F2 1.90, F4 1.90"}, "bader_charges_e": {"Zr1": 2.75, "F5": -0.69}}]}, "notes_on_the_results": {"doubts": ["In the surface with 2 SCH₃ on its Zr atom and 2 F fewer, 5 atoms that lay over 6 Å from the site have moved by over 0.9 Å, so its energy includes a wider rearrangement, and may depend on the cell.", "In the surface with 3 SCH₃ on its Zr atom and 3 F fewer, 5 atoms that lay over 6 Å from the site have moved by over 0.9 Å, so its energy includes a wider rearrangement, and may depend on the cell."]}, "run_times": ["r²SCAN+rVV10 relaxation in our DFT code, with the learned potential PET-MAD choosing the steps, 57 runs (127 to 144 atoms): 41 to 306 s each on 16 vCPUs (AMD EPYC, AMD EPYC 9755, Intel Xeon).", "r²SCAN+rVV10 single point in our DFT code, with a search for lower electronic states, 57 runs (127 to 144 atoms): 79 to 408 s each on 16 vCPUs (AMD EPYC, AMD EPYC 9755, Intel Xeon, Intel Xeon 6975P-C, Intel Xeon Platinum 8375C).", "search for low forms with the learned potential PET-MAD and D3(BJ), 15 runs (127 to 144 atoms): 996 to 5,855 s each on 16 vCPUs (AMD EPYC, Intel Xeon).", "search for low forms with the learned potential PET-MAD and D3(BJ), 2 runs (132 atoms): 2,909 to 4,368 s each on 32 vCPUs (AMD EPYC, Intel Xeon).", "rev-vdW-DF2 single point in our DFT code, with a search for lower electronic states, 5 runs (127 to 144 atoms): 92 to 218 s each on 16 vCPUs (AMD EPYC 9755, Intel Xeon, Intel Xeon 6975P-C).", "RPBE single point in our DFT code, with a search for lower electronic states, 5 runs (127 to 144 atoms): 79 to 92 s each on 16 vCPUs (AMD EPYC 9755, Intel Xeon 6975P-C).", "HSE06-D3(BJ) single point in our DFT code, with a search for lower electronic states, 5 runs (127 to 144 atoms): 18 to 23 s each on one H100.", "ωB97M-V single point in our DFT code, with a search for lower electronic states, 5 runs (127 to 144 atoms): 46 to 63 s each on one H100.", "search for a molecule's low forms with the learned potential OrbMol-v2, 4 runs (2 to 17 atoms): 11 to 67 s each on 8 vCPUs (AMD EPYC, Intel Xeon).", "r²SCAN+rVV10 relaxation of a molecule in our DFT code, with the learned potential OrbMol-v2 choosing the steps, 5 runs (2 to 17 atoms): 12 to 103 s each on 16 vCPUs (AMD EPYC, Intel Xeon).", "r²SCAN+rVV10 single point of a molecule in our DFT code, with a search for lower electronic states, 3 runs (2 to 6 atoms): 32 to 44 s each on 8 vCPUs (AMD EPYC).", "rev-vdW-DF2 single point of a molecule in our DFT code, with a search for lower electronic states, 3 runs (2 to 6 atoms): 18 to 25 s each on 8 vCPUs (AMD EPYC).", "RPBE single point of a molecule in our DFT code, with a search for lower electronic states, 3 runs (2 to 6 atoms): 9 to 13 s each on 8 vCPUs (AMD EPYC).", "HSE06-D3(BJ) single point of a molecule in our DFT code, with a search for lower electronic states, 2 runs (2 to 6 atoms): 19 to 25 s each on 8 vCPUs (AMD EPYC).", "ωB97M-V single point of a molecule in our DFT code, with a search for lower electronic states, 2 runs (2 to 6 atoms): 66 to 85 s each on 8 vCPUs (AMD EPYC).", "r²SCAN+rVV10 single point of a molecule in our DFT code, with a search for lower electronic states, 2 runs (17 atoms): 110 to 132 s each on 16 vCPUs (Intel Xeon).", "rev-vdW-DF2 single point of a molecule in our DFT code, with a search for lower electronic states (17 atoms): 48 s on 16 vCPUs (Intel Xeon).", "RPBE single point of a molecule in our DFT code, with a search for lower electronic states (17 atoms): 38 s on 16 vCPUs (Intel Xeon).", "HSE06-D3(BJ) single point of a molecule in our DFT code, with a search for lower electronic states (17 atoms): 11 s on one H100.", "ωB97M-V single point of a molecule in our DFT code, with a search for lower electronic states (17 atoms): 24 s on one H100.", "HSE06-D3(BJ) single point of a molecule in our DFT code, with a search for lower electronic states (5 atoms): 12 s on one H200.", "ωB97M-V single point of a molecule in our DFT code, with a search for lower electronic states (5 atoms): 14 s on one H200."]}